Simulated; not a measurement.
{"formula": "BiCd2O2(AsO4)", "space_group": "Cmc2_1", "property": "dielectric response", "method": {"name": "r²SCAN perturbation theory, at 0 K", "program": "dft", "known_error": "In our tests of r²SCAN on salts of Pb or Bi, without spin–orbit coupling, the static permittivity was typically 17% from the measured one and up to 68% (12 crystals), and no electronic permittivity under 10 was compared with a measurement."}, "notes": ["r²SCAN can greatly overstate the polar distortion of a salt of Pb or Bi, and the frequencies and the static permittivity may then be well off.", "The indices and the reflectance, at normal incidence, hold well below the gap and above the vibrations, and the polarisability is by Clausius and Mossotti's relation. A single permittivity is a mean over directions, and the single index and the reflectance follow from the mean electronic permittivity. The principal indices are listed lowest first, and the birefringence is their spread.", "Tensors have x along a and y in the plane of a and b, and a Born tensor is that of the atom at its site's listed position, with a row for each direction of the field. An element's sites are numbered in the structure's order.", "The listed frequencies are harmonic, at Γ and transverse, with each degenerate set given once. Stability away from Γ wasn't calculated.", "The static permittivity is for a cell that keeps its shape, so it leaves out any part from a piezoelectric strain."], "structure": {"cell": {"a": 8.658, "b": 11.981, "c": 5.462}, "sites": [["Bi", "4a", 0, 0.0943, 0], ["Cd", "8b", 0.1961, 0.3961, 0.0049], ["As", "4a", 0, 0.3172, 0.5444], ["O", "4a", 0, 0.3212, 0.2327], ["O", "4a", 0, 0.444, 0.6856], ["O", "8b", 0.1544, 0.0021, 0.2596], ["O", "8b", 0.1609, 0.2537, 0.6526]], "relaxed_in": "r²SCAN", "starting_structure": "a calculated one from the Materials Project"}, "values": {"static_permittivity": 14.9, "electronic_permittivity": 4.14, "ionic_permittivity": 10.7, "refractive_index": 2.04, "principal_refractive_indices": [1.986, 2.008, 2.11], "birefringence": 0.124, "reflectance_below_the_gap": 0.116, "electronic_polarisability_Å3_per_formula_unit": 17.3, "static_permittivity_tensor": [[13.2, 0, 0], [0, 13.8, 0], [0, 0, 17.6]], "electronic_permittivity_tensor": [[4.03, 0, 0], [0, 3.94, 0], [0, 0, 4.45]], "born_charges_e": [{"site": "Bi", "mean": 3.66, "tensor": [[3.12, 0, 0], [0, 3.17, -0.19], [0, -0.12, 4.69]]}, {"site": "Cd", "mean": 2.56, "tensor": [[2.74, 0.28, 0.15], [0.17, 2.44, 0.03], [-0.01, -0.05, 2.49]]}, {"site": "As", "mean": 3.44, "tensor": [[3.21, 0, 0], [0, 3.18, -0.12], [0, 0.08, 3.94]]}, {"site": "O1", "mean": -2.02, "tensor": [[-1.55, 0, 0], [0, -1.6, 0.14], [0, 0.02, -2.91]]}, {"site": "O2", "mean": -1.94, "tensor": [[-1.82, 0, 0], [0, -2.23, -0.27], [0, -0.2, -1.78]]}, {"site": "O3", "mean": -2.22, "tensor": [[-2.15, -0.1, -0.03], [-0.05, -1.72, 0.36], [-0.05, 1.03, -2.79]]}, {"site": "O4", "mean": -1.91, "tensor": [[-2.07, 0.27, -0.16], [0.37, -1.99, 0.16], [-0.07, 0.08, -1.67]]}], "infrared_active_frequencies_cm-1": [54, 69, 71, 78, 84, 90, 94, 98, 126, 128, 147, 149, 162, 164, 172, 181, 182, 200, 235, 244, 265, 283, 288, 291, 327, 349, 354, 361, 383, 401, 411, 414, 437, 474, 485, 530, 569, 760, 763, 774, 791, 795, 813, 818], "permittivity_that_each_adds": [0.02, 0.45, 0.32, 0.72, 0.47, 0.7, 1.21, 0.75, 0.01, 0.7, 0.61, 0.24, 0.12, 0.02, 0.0, 0.01, 0.6, 0.0, 0.01, 0.0, 0.04, 0.15, 0.85, 0.1, 0.73, 0.42, 0.06, 0.4, 0.1, 0.15, 0.25, 0.09, 0.02, 0.02, 0.04, 0.0, 0.02, 0.14, 0.07, 0.03, 0.0, 0.1, 0.01, 0.01], "other_optical_frequencies_cm-1": [42, 86, 103, 111, 117, 159, 199, 290, 343, 396, 432, 517, 823], "highest_polar_longitudinal_frequency_cm-1": 830}, "ground_state": {"method": "r²SCAN", "program": "dft", "energy_above_hull_meV_per_atom": 0, "magnetic_order": "none"}, "notes_on_the_results": {"notes": ["Of the 10.7 that the ions add to the mean permittivity, 1.21 comes from the vibration at 94 cm⁻¹ (kinetic energy 59% Cd and 34% O). The lowest vibration that adds 0.1 or more is at 69 cm⁻¹ (47% Bi, 20% Cd, 19% O and 14% As), and adds 0.45. The polar vibrations' mean frequency, weighted by what each adds and taken over inverse squares, is 117 cm⁻¹.", "The lowest optical vibration's kinetic energy is 63% Cd and 25% Bi, and the highest one's 80% O and 20% As.", "The remaining notes are on the crystal's structure and ground state.", "Without spin–orbit coupling, a wide gap in r²SCAN of an oxide of Bi is typically within about 10% of the measured edge of absorption."]}, "run_times": {"this_property": ["r²SCAN DFPT Γ-point phonons, permittivity and Born charges with their ground state (20 atoms, 75 k-points, further k-points of its own for the field's response): 14 min on 4 vCPUs (Intel Xeon Platinum 8259CL)."]}}